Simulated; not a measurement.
{"material": "amorphous Si₆₄C₂₆N₁₀ at 2.417 g/cm³", "nominal_atomic_percent": {"C": 26.0, "N": 10.0, "Si": 64.0}, "how_its_cells_were_made": "Learned potentials (NEPs) cooled 6 melts of about 100 atoms (starting temperature 3000 to 3500 K) at 7.7 to 29 K/ps, at the stated density. Of several coolings of each, the amorphous one of lowest energy was annealed by the learned potential PET-MAD. The amorphous ones were 4 from the NEP fitted to PBEsol. VASP, in r²SCAN+rVV10 without spin, then relaxed each glass's atoms at 0 K. Springs hindered gas molecules from forming while it was hot. The density is an input. So fast a quench leaves far more dangling bonds than a real film has, and the composition may really crystallise or unmix.", "cells": 4, "density": {"method": "It's an input.", "g_per_cm3": 2.42}, "pressure": {"method": "The static pressure at that density, in r²SCAN+rVV10 by our DFT code.", "known_error": "It was within 1.5 GPa of VASP's in 19 films. It depends on the quench, and isn't a prediction of a deposited film's stress.", "gpa": -5.0}, "thermal_conductivity": {"method": "Calculated by the harmonic theory of Allen and Feldman, in r²SCAN+rVV10 without spin, by our plane-wave PAW DFT code. That relaxed each cell's atoms again at its volume, to 0.003 eV/Å, and found its force constants by perturbation theory, at 500 eV and the k-point (¼, ¼, ¼). They were interpolated to 4×4×4 wavevectors. The long-ranged forces of the Born charges are left out in every cell, where the filled and empty levels at that k-point, which may be a defect's, lie within 0.5 eV, and the levels there are smeared by 0.05 eV. A mode's diffusivity sums its couplings to the others by the heat flux, and we gave that sum's delta function a Gaussian's standard deviation of 1.3 to 1.4 meV, which is four spacings of the lower half of the modes. The modes have Bose–Einstein statistics, and the structure is frozen at every temperature. Anharmonicity, the long free paths of sound waves, any electrons' heat and a film's interfaces are left out.", "known_error": "It failed its check, and can read far too low. For 17 films of silicon nitride, silicon and carbon at room temperature, it gave a median 0.7 of the measured value, and 0.4 to 1.0 for eight in ten. It told them apart no better than one constant does. Hydrogenated silicon came out at a third of the measured value, and a bulk diamond-like carbon at under a tenth. Three carbon films read 0.8 to 1.5 at room temperature, and 0.4 to 0.9 at 100 K.", "numerical_tests": "In tests on ten networks' cells, more k-points moved the value at 300 K by 1% or less, and the Born charges' forces by up to 3%. Twice the atoms raised silicon's by 11%. VASP's force constants, with our own sum, agreed within about 1% in one cell.", "cautions": ["Some of these results are doubtful; see the notes after them."], "at_300_k_w_per_m_k": 0.8, "its_standard_error_over_the_cells": 0.01, "by_cell_at_300_k_w_per_m_k": {"1": 0.807, "2": 0.834, "3": 0.772, "4": 0.785}, "thermal_diffusivity_at_300_k_mm2_per_s": 0.446, "by_temperature_w_per_m_k": {"100 K": 0.387, "150 K": 0.565, "200 K": 0.679, "250 K": 0.751, "300 K": 0.8, "400 K": 0.856, "500 K": 0.886, "600 K": 0.904}, "notes_on_the_results": {"cautions": ["In every cell, halving or doubling the Gaussian changes the value at 100 K by 13 to 19%."]}}, "minimum_thermal_conductivity": {"method": "Cahill and Pohl's formula, for comparison, with the speeds of sound from Voigt's averages of VASP's r²SCAN+rVV10 elastic constants. For those a learned potential proposed how the ions follow a strain.", "known_error": "For 17 films, the value at 300 K was a median 0.75 of the measured one, and 0.55 to 1.5 for eight in ten. It told them apart no better than one constant does.", "longitudinal_and_transverse_speeds_km_per_s": [8.24, 5.17], "at_300_k_w_per_m_k": 1.3, "at_high_temperature_w_per_m_k": 1.7}, "thermodynamics": {"method": "Our harmonic sums over the same r²SCAN+rVV10 modes of our DFT code, at constant volume.", "known_error": "They weren't checked against measurements. They leave out anharmonicity, expansion, the glass transition and the configurational entropy.", "heat_capacity_j_per_g_k": {"100 K": 0.22, "150 K": 0.392, "200 K": 0.537, "250 K": 0.652, "300 K": 0.741, "400 K": 0.863, "500 K": 0.936, "600 K": 0.982}, "vibrational_entropy_at_300_k_j_per_k_and_mole_of_atoms": 13.9, "zero_point_energy_mev_per_atom": 86.4}, "vibrations": {"method": "Our sums over the same harmonic r²SCAN+rVV10 modes and Allen–Feldman diffusivities of our DFT code, with the cells pooled. A participation ratio is 1 where all atoms share a mode's energy equally.", "known_error": "They weren't checked against measurements. In four cells of various glasses, VASP's wavenumbers agreed within about 5 cm⁻¹ (root mean square). So small a cell describes the lowest band poorly, and overstates a localised mode's participation ratio.", "columns": ["per cent of the modes", "their mean diffusivity in mm²/s", "per cent of the conductivity at 300 K", "their mean participation ratio at Γ"], "by_wavenumber_per_cm": {"0 to 100": [1.7, 2.361, 13.1, 0.09], "100 to 200": [11.6, 0.721, 26.7, 0.35], "200 to 300": [17.1, 0.549, 28.0, 0.44], "300 to 400": [17.3, 0.422, 19.5, 0.44], "400 to 500": [13.5, 0.263, 8.3, 0.36], "500 to 600": [9.7, 0.138, 2.6, 0.24], "600 to 700": [7.5, 0.056, 0.7, 0.11], "700 to 800": [9.3, 0.053, 0.6, 0.11], "800 to 900": [8.2, 0.058, 0.5, 0.11], "900 to 1000": [3.4, 0.04, 0.1, 0.07], "1000 to 1100": [0.8, 0.006, 0.0, 0.02]}}, "notes_on_the_results": {"remarks": ["2 of the 6 melts ended with crystallites or stacked layers, and are left out."]}, "run_times": ["r²SCAN+rVV10 relaxation, perturbation theory and Allen–Feldman sums in our DFT code, 4 runs (100 atoms): 524 to 585 s each on 16 vCPUs (AMD EPYC)."]}